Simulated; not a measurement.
{"formula": "Sc3RhAu2", "space_group": "P4/mmm", "property": "plasma frequency and Fermi velocity", "method": {"name": "r²SCAN", "program": "The DFT code and BoltzTraP2 26.3.1", "known_error": "In our tests on 28 metals, its plasma frequencies missed the measured ones by 13% in the median and were mostly too high, most of all in the magnets Fe and FeSn, at 1.7 and 2.6 times the measured."}, "notes": ["BoltzTraP2 interpolated the bands from 459 irreducible k-points. The sums over the Fermi surface are at 300 K, without spin–orbit coupling. The plasma frequency is Drude's, unscreened. All electrons are taken to have one mean free path λ, which isn't calculated. Correlations that make electrons heavier are left out."], "values": {"plasma_frequency_eV": 5.36, "rms_fermi_velocity_1e5_m_per_s": 5.93, "resistivity_times_mean_free_path_1e-16_ohm_m2": 10.7, "lowest_plasma_frequency_eV": 4.46, "highest_plasma_frequency_eV": 5.75, "resistivity_times_mean_free_path_along_best_axis_1e-16_ohm_m2": 9.45, "resistivity_times_mean_free_path_along_worst_axis_1e-16_ohm_m2": 14.4}, "structure": {"cell": {"a": 3.294, "c": 10.19}, "sites": [["Sc", "1a", 0, 0, 0], ["Sc", "2g", 0, 0, 0.3454], ["Rh", "1d", 0.5, 0.5, 0.5], ["Au", "2h", 0.5, 0.5, 0.1745]], "relaxed_in": "r²SCAN", "starting_structure": "a calculated one from the Alexandria database"}, "ground_state": {"method": "r²SCAN", "program": "dft", "energy_above_hull_meV_per_atom": 20, "magnetic_order": "none"}, "notes_on_the_results": {"notes": ["The plasma frequency is 5.75 eV in the ab plane and 4.46 along c, with a root mean square of 5.36. On their own k-mesh, these sums have 0.58 states per eV and atom at the Fermi level.", "The resistivity times λ is 9.45 × 10⁻¹⁶ Ω m² in the ab plane and 14.4 along c, with a harmonic mean of 10.7."]}, "run_times": {"this_property": ["r²SCAN single point with band energies, 4 runs (6 atoms, 392 k-points): from 14 s (bands at 84 k-points) to 32 s (bands at 320 k-points) on 4 vCPUs, summing to 85 s.", "r²SCAN single point with band energies (6 atoms, 392 k-points, bands at 459 k-points): 10 s on 16 vCPUs (AMD EPYC).", "BoltzTraP2, band interpolation and Boltzmann transport, 3 runs (6 atoms, 6 bands): from 8 s (84 irreducible k-points) to 11 s (459 irreducible k-points) on 4 vCPUs (AMD EPYC), summing to 28 s.", "Together these used 10 vCPU-minutes."]}}